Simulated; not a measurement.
{"formula": "LaZnAl3", "space_group": "I-4m2", "property": "orbital make-up of the electronic states", "method": {"name": "r²SCAN, with Löwdin's projections of the states", "program": "our DFT code", "known_error": "In our tests on 61 crystals, our DFT code and VASP agreed within 0.05 eV on a centre and 1 point on a share nine times in ten, but another choice of orbitals often changes a share by 10 to 60% of itself, and typically moves a centre by 0.1 eV, or by 0.3 for an early metal's d and 0.7 for a metal's p."}, "notes": ["Our DFT code projects the states on free atoms' orbitals, made orthogonal by Löwdin's method, and our own script averages over energy, so counts and shares are approximate.", "A shell's centre is the mean energy of the middle 80% of its filled states, over all its element's atoms, and its marks are the means around their 10% and 90% points. Its count includes its share of the bonds, so a formally empty shell has one too.", "In our tests against measurement (in arXiv:1505.05245 and arXiv:2007.11150), r²SCAN put the d states of Zn and Cd 1.6 to 3.2 eV too high.", "Energies are from the Fermi level, and states are counted down to −12 eV, or −17 for La 5d, Zn 3d and Al 3p. A shell may have gaps between its marks, so its centre is a mean and needn't be a level. Weight in a distant band can pull a mark far out, and the centre too.", "Densities of states are of both spins, and are converged to about 5%, except beside narrow peaks and in dips. Those at the Fermi level are averaged over about 0.1 eV, so beside a steep edge they take in its tail.", "The rest of the states lies in shells that aren't named, such as most elements' outer s, or in no orbital, as between the atoms. Most metals' empty p shells aren't projected on, so their neighbours' counts and shares take in part of that weight.", "The d shell of La is wide enough to take in part of the neighbours' states, so its weight in the filled states and at the Fermi level can be too high.", "The f shell of La is empty in the free atom, so its count is mixed in from other states, and its weight in the filled states and at the Fermi level depends much on the projection."], "values": {"filled_shells": {"La 5d": {"electrons_per_atom": 2.4, "centre_eV": -2.47, "lower_mark_eV": -6.4, "upper_mark_eV": -0.7}, "La 4f": {"electrons_per_atom": 0.2, "centre_eV": -1.6, "lower_mark_eV": -4.5, "upper_mark_eV": -0.2}, "Zn 3d": {"electrons_per_atom": 9.9, "centre_eV": -7.87, "lower_mark_eV": -8.1, "upper_mark_eV": -7.6}, "Al 3p": {"electrons_per_atom": 2.4, "centre_eV": -3.24, "lower_mark_eV": -7.1, "upper_mark_eV": -1.1}}, "states_at_the_fermi_level_per_eV_per_atom": 0.22, "mean_states_per_eV_per_atom_in_ranges_from_the_fermi_level": {"−1.5 to 0 eV": 0.3, "−0.3 to 0 eV": 0.21, "0 to 0.3 eV": 0.35, "0 to 1.5 eV": 0.61}, "shares_at_the_fermi_level_percent": {"Al 3p": 40, "La 5d": 29, "La 4f": 9, "Zn 3d": 1, "the rest": 21}, "states_at_the_fermi_level_per_eV_per_atom_of_its_element": {"La 5d": 0.32, "La 4f": 0.1, "Zn 3d": 0.008, "Al 3p": 0.15}}, "structure": {"cell": {"a": 4.349, "c": 10.922}, "sites": [["La", "2a", 0, 0, 0], ["Zn", "2c", 0, 0.5, 0.25], ["Al", "2d", 0, 0.5, 0.75], ["Al", "4e", 0, 0, 0.3828]], "relaxed_in": "r²SCAN", "starting_structure": "a calculated one from the Alexandria database"}, "ground_state": {"method": "r²SCAN", "program": "our DFT code", "energy_above_hull_meV_per_atom": 43, "magnetic_order": "none"}, "notes_on_the_results": {"notes": ["Within 1.5 eV of the Fermi level the density of states, per eV and atom and averaged over about 0.1 eV, is highest (0.97) at the upper end of that range. Within 1.5 eV of the Fermi level it is lowest (0.19) at −0.55 eV.", "The remaining notes are on the crystal's structure and ground state.", "The crystal lies 43 meV per atom above another structure of this formula, one from Alexandria in space group I4mm."]}, "run_times": {"this_property": ["Our DFT code, r²SCAN single point with density of states (5 atoms, 9×9×9 k-mesh, 16×16×16 k-mesh for the density of states): 50 s on 4 vCPUs (Intel Xeon)."]}}